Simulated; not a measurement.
{"formula": "Rb2CrCl4", "space_group": "Cmce", "property": "band gap", "method": {"name": "HSE06, without phonons or spin–orbit coupling", "program": "dft", "known_error": "In our tests on 44 magnetic insulators of 3d metals, HSE06 missed the measured gap, mostly an edge of absorption, by 0.7 eV on average, and was usually too wide."}, "notes": ["The least direct gap is taken within one spin.", "HSE06's band edges were sought on its k-mesh, at points where the ground state's bands lie at or near their edges, and where its own levels pointed to a narrower gap. So a place that symmetry doesn't fix is usually taken from those bands, and is only rough.", "Excitations within a partly filled d shell can absorb light far below this gap.", "Coordinates of k are in the reciprocal axes of the conventional cell.", "The remaining notes are on the crystal's structure and ground state.", "r²SCAN+U+rVV10 can choose the wrong magnetic order, or give one to a crystal that really has none."], "caution": "The crystal's structure or ground state is in some doubt; see the notes after the results.", "values": {"band_gap_eV": 2.88, "gap_type": "indirect", "valence_top_at": "near k = (1, 0, 0.26)", "conduction_bottom_at": "near k = (0, 0.5, 0)", "least_direct_gap_eV": 2.96, "least_direct_gap_at": "near k = (1, 0.3, 0.02)", "sizes_of_the_largest_moments_within_atomic_spheres_μB": {"Cr": 3.46}}, "measured": ["Measured on Rb2CrCl4 (K2NiF4 type, I4/mmm): ordered moment 3.8 μB (for Cr, 4.3 K, neutron scattering)."], "structure": {"cell": {"a": 15.747, "b": 7.135, "c": 7.135}, "sites": [["Rb", "8d", 0.3603, 0, 0], ["Cr", "4a", 0, 0, 0], ["Cl", "8d", 0.1551, 0, 0], ["Cl", "8f", 0, 0.2365, 0.2365]], "relaxed_in": "r²SCAN+U+rVV10 (U = 1 eV on Cr)", "starting_structure": "a calculated one from the Alexandria database"}, "ground_state": {"method": "r²SCAN+U+rVV10", "program": "dft", "energy_above_hull_meV_per_atom": 0, "band_gap_eV": 1.28, "magnetic_order": "ferromagnetic", "kind_of_order_is_decided_in_this_method": false}, "notes_on_the_results": {"notes": ["Both edges belong to the majority spin.", "The remaining notes are on the crystal's structure and ground state.", "The magnetic order is undecided, since the lowest states are too close to rank with confidence."]}, "run_times": {"this_property": ["HSE06 single point with band energies (14 atoms, 3×3×3 k-mesh, bands at 11 k-points, spin-polarised): 69 s on 16 vCPUs (Intel Xeon)."]}}